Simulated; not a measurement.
{"formula": "Sr2ZnPtO6", "space_group": "R-3", "property": "orbital make-up of the electronic states", "method": {"name": "r²SCAN, with Löwdin's projections of the states", "program": "our DFT code", "known_error": "In our tests on 61 crystals, our DFT code and VASP agreed within 0.05 eV on a centre and 1 point on a share nine times in ten, but another choice of orbitals often changes a share by 10 to 60% of itself, and typically moves a centre by 0.1 eV, or by 0.3 for an early metal's d and 0.7 for a metal's p."}, "notes": ["Our DFT code projects the states on free atoms' orbitals, made orthogonal by Löwdin's method, and our own script averages over energy, so counts and shares are approximate.", "A shell's centre is the mean energy of the middle 80% of its filled states, over all its element's atoms, and its marks are the means around their 10% and 90% points. Its count includes its share of the bonds, so a formally empty shell has one too.", "What a shell has below the lowest energy that is counted, as in the 2s bands of N, O and F, is left out, so its count can be short.", "In our tests against measurement (in arXiv:1505.05245 and arXiv:2007.11150), r²SCAN put the d states of Zn and Cd 1.6 to 3.2 eV too high.", "Energies are from the Fermi level, and states are counted down to −12 eV, or −17 for Zn 3d. A shell may have gaps between its marks, so its centre is a mean and needn't be a level. Weight in a distant band can pull a mark far out, and the centre too.", "Densities of states are of both spins, and are converged to about 5%, except beside narrow peaks and in dips. Those at the Fermi level are averaged over about 0.1 eV, so beside a steep edge they take in its tail.", "The rest of the states lies in shells that aren't named, such as most elements' outer s, or in no orbital, as between the atoms. Most metals' empty p shells aren't projected on, so their neighbours' counts and shares take in part of that weight.", "The empty d shell of Sr is projected on for the shares, and not for the counts.", "The d shell of Sr is wide enough to take in part of the neighbours' states, so its weight at the Fermi level can be too high.", "These states are calculated without spin–orbit coupling, which would split Pt 5d.", "The remaining notes are on the crystal's structure and ground state.", "Without a U, r²SCAN can turn an insulating oxide or halide with moments into a metal.", "The magnetic orders were compared without spin–orbit coupling, which is strong on Pt, and can change which is lowest.", "r²SCAN can give a metal moments that are too large, or that the real one lacks, and can choose the wrong order."], "caution": "The crystal's structure or ground state is in some doubt; see the notes after the results.", "values": {"filled_shells": {"Zn 3d": {"electrons_per_atom": 9.9, "centre_eV": -4.87, "lower_mark_eV": -6.1, "upper_mark_eV": -2.5}, "Pt 5d": {"electrons_per_atom": 7.1, "centre_eV": -5.18, "lower_mark_eV": -7.0, "upper_mark_eV": -0.6}, "O 2p": {"electrons_per_atom": 5.1, "centre_eV": -2.58, "lower_mark_eV": -6.2, "upper_mark_eV": -0.7}}, "states_at_the_fermi_level_per_eV_per_atom": 0.36, "mean_states_per_eV_per_atom_in_ranges_from_the_fermi_level": {"−1.5 to 0 eV": 0.83, "−0.3 to 0 eV": 0.42, "0 to 0.3 eV": 0.4, "0 to 1.5 eV": 0.13}, "shares_at_the_fermi_level_percent": {"O 2p": 59, "Pt 5d": 32, "Sr 4d": 4, "Zn 3d": 1, "the rest": 4}, "states_at_the_fermi_level_per_eV_per_atom_of_its_element": {"Sr 4d": 0.063, "Zn 3d": 0.041, "Pt 5d": 1.15, "O 2p": 0.35}}, "structure": {"cell": {"a": 5.643, "c": 13.498}, "sites": [["Sr", "6c", 0, 0, 0.2498], ["Zn", "3a", 0, 0, 0], ["Pt", "3b", 0, 0, 0.5], ["O", "18f", 0.0101, 0.4522, 0.2488]], "relaxed_in": "r²SCAN", "starting_structure": "a calculated one from the Open Quantum Materials Database"}, "ground_state": {"method": "r²SCAN", "program": "our DFT code", "energy_above_hull_meV_per_atom": 34, "magnetic_order": "ferromagnetic"}, "notes_on_the_results": {"notes": ["Within 1.5 eV of the Fermi level the density of states, per eV and atom and averaged over about 0.1 eV, is highest (1.11) at the lower end of that range. Within 1.5 eV of the Fermi level it is lowest (0.000) at +1.35 eV.", "The remaining notes are on the crystal's structure and ground state.", "By the formula's charges, its Pt has four 5d electrons, and in an octahedron spin–orbit coupling usually leaves such an ion with no moment (J = 0). So the real crystal may well have no moments on Pt, and no order of them. In our tests K₂OsBr₆ and Ba₂YIrO₆ kept their moments even with the coupling, though both are really non-magnetic (Warzanowski et al., doi:10.1103/PhysRevB.108.125120, 2023; and Hammerath et al., arXiv:1707.06027, 2017)."]}, "run_times": {"this_property": ["Our DFT code, r²SCAN single point with density of states, 2 runs (10 atoms, 8×8×8 k-mesh, 14×14×14 k-mesh for the density of states, spin-polarised): 47 to 53 s each on 16 vCPUs (AMD EPYC).", "Of these, the runs added for the analysis of the shells (methods run: r²SCAN) used 14 vCPU-minutes.", "Of these, the runs added for the analysis of the Fermi level (methods run: r²SCAN) used 13 vCPU-minutes.", "A calculation may also rest on runs that weren't added for it."]}}